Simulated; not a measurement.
{"material": "amorphous SiO₂/largely crystalline HfO₂ with an oxide layer of 50% Li and 50% Ta", "family": "dipole layers between amorphous silica and largely crystalline hafnia", "design": {"dopant": "Li", "codopant": "Ta", "share": 50}, "added_cations_1e14_per_cm2": {"Li": 3.63, "Ta": 3.63}, "method": "Learned potentials made this structure. NEP89 quenched the two films, and PET-MAD relaxed them, and then, with every mass set to 25 u, melted the middle of the stack at 5000 K, held it at 3200 K for 4.5 ps, cooled it to 1400 K in 9 ps and then to 100 K, and relaxed it. r²SCAN at 500 eV (PAW, Γ point, dipole correction) then relaxed it for up to 12 steps, towards 0.12 eV/Å. Atoms tagged 0 stayed where the potentials put them, and those tagged 2 moved as one body. The undoped stacks' and crystalline oxides' values were calculated beforehand in the DFT code, with the same PAW files. A threshold shift is the vacuum step of a blank, which is the same stack with a layer of HfO₂, less this stack's.", "check_against_measurements": "This method missed its check: for six elements, differences between mean shifts were 0.32 V off, where 0.25 was allowed and predicting no change gives 0.44. That supports a large change's direction, and not its size. The other quantities are unchecked. No measured shift was compared for Li.", "limits": "There is no silicon channel, gate metal or fixed charge, and the layer was put at the interface by hand. The potentials have no explicit long-range electrostatics. PET-MAD's energies favour large dipoles more than r²SCAN's do, so it probably exaggerates differences between layers. The slab's free faces can set its gap. The melt's height is fixed by an assumed volume for each oxide, which the added thickness mostly repeats.", "note": "This is one small glass. Its step scatters from glass to glass by 0.6 to 1.2 V, depending on the layer, so only the mean of many is a prediction. A state's shares are as the DFT code divides it among the atoms, and another division would give other shares.", "zero_of_the_shifts": "The blank only adds HfO₂ to HfO₂, which should shift nothing, yet its vacuum step lies 0.26 ± 0.05 V from that of the stack with no layer, for an unknown cause. So the zero of these shifts is unsure by about that much, and those from the blank were mostly more negative than the measured ones.", "threshold_shift_of_all_cells_V": {"mean": -0.584, "standard_error": 0.069, "cells": 128, "mean_from_the_stack_with_no_layer": -0.319}, "r2SCAN": {"vacuum_step_hafnia_less_silica_eV": -1.104, "slab_gap_eV": 3.816, "highest_filled_state_shares": {"O": 0.93, "Si": 0.05, "Hf": 0.0, "Ta": 0.0, "Li": 0.02}, "lowest_empty_state_shares": {"O": 0.34, "Si": 0.03, "Hf": 0.02, "Ta": 0.61, "Li": 0.0}, "threshold_shift_V": -0.313, "largest_force_left_eV_per_angstrom": 0.118, "dopants": {"Li": {"effective_coordination_number": 2.99, "oxygen_bond_angstrom": 1.934, "share_of_its_oxygens_on_Si": 0.8, "share_of_its_oxygens_on_Hf": 0.3}, "Ta": {"effective_coordination_number": 4.38, "oxygen_bond_angstrom": 1.885, "share_of_its_oxygens_on_Si": 0.53, "share_of_its_oxygens_on_Hf": 0.35}}, "Si_O_Si_bridges": 39, "oxygens_on_one_Si": 17, "O_O_bonds": 0}, "structure_from_the_learned_potentials": {"cell_angstrom": [10.5, 10.5, 29.0], "elements": "O O O O O O Si O O O O O Si Si O O Si O O Si O O Si Si O O O Si O Si Si O O O O O Si O O O Si O O Si Si Si O Si Si Si Si Si O O Si Si O O O O O Si O O Si O O O O O O O Hf O Hf Hf O Hf Hf Hf O Hf O O O O O O O Hf Hf O Hf Hf O O O O Hf O O O Hf O O O O Hf O O O O O Hf O O O Hf Hf Hf O Hf O O O Hf Hf O O O O O O O O O O Hf Hf O O O Hf O O Ta O O O Li Li O O O Li O O Li Ta Ta O Ta O O", "tags": "11011101000011110100001111110101011001101010001011111001111110011000000121112121222212212121211121221121211211122111211112222122112212222121112211111111111111111111", "positions_angstrom": [[8.119, 4.996, 10.802], [8.618, 2.159, 16.447], [5.738, 10.232, 6.484], [3.38, 8.234, 15.418], [3.703, 5.885, 14.016], [4.786, 2.208, 10.255], [6.43, 6.566, 7.712], [8.823, 6.153, 13.143], [1.25, 0.537, 7.597], [0.655, 1.933, 5.477], [3.642, 8.702, 6.922], [6.142, 5.999, 9.234], [4.965, 5.328, 13.166], [4.689, 6.134, 10.005], [10.064, 1.264, 9.254], [9.641, 3.438, 13.959], [0.728, 7.141, 8.113], [2.238, 1.896, 9.642], [9.621, 7.134, 5.567], [8.644, 1.46, 8.452], [10.139, 5.967, 7.871], [3.02, 0.403, 5.804], [3.498, 6.603, 15.552], [0.088, 2.9, 12.729], [0.306, 9.082, 17.421], [9.641, 3.001, 11.402], [0.889, 8.919, 11.8], [9.865, 8.971, 16.052], [0.461, 9.756, 5.372], [3.57, 9.857, 15.377], [0.999, 1.764, 8.634], [1.688, 6.37, 11.926], [2.16, 6.698, 7.461], [1.249, 7.56, 9.564], [6.956, 2.907, 11.726], [4.944, 6.432, 6.998], [1.363, 0.512, 5.981], [7.93, 2.623, 9.37], [9.811, 7.003, 10.899], [7.773, 0.113, 8.226], [3.672, 1.114, 9.765], [8.379, 9.39, 6.055], [6.366, 5.264, 13.959], [7.14, 9.61, 7.112], [4.124, 10.233, 6.862], [3.674, 7.267, 7.633], [4.644, 3.884, 12.478], [10.28, 2.947, 6.462], [0.869, 7.426, 11.119], [6.168, 7.878, 12.415], [4.33, 10.42, 12.411], [8.197, 3.37, 10.794], [1.476, 3.678, 12.626], [0.056, 8.493, 7.518], [9.87, 8.713, 6.065], [5.391, 2.613, 11.715], [5.387, 9.225, 12.119], [3.464, 10.149, 13.738], [7.38, 7.53, 11.427], [0.344, 9.222, 14.778], [5.063, 1.346, 12.67], [9.252, 5.818, 6.514], [8.962, 2.128, 7.0], [3.796, 4.9, 10.206], [8.518, 6.381, 11.511], [9.746, 4.379, 5.871], [3.961, 7.389, 9.228], [6.796, 8.162, 7.776], [7.65, 5.815, 6.92], [4.055, 0.388, 8.355], [0.745, 3.134, 7.777], [3.499, 0.074, 11.016], [5.151, 6.62, 22.098], [4.959, 4.15, 19.501], [5.112, 0.192, 18.245], [8.622, 5.529, 18.302], [5.15, 2.736, 23.572], [6.981, 8.315, 19.471], [3.4, 4.032, 23.202], [1.663, 0.104, 18.235], [1.651, 2.736, 23.574], [6.902, 9.283, 23.199], [10.401, 0.253, 21.813], [6.9, 2.782, 21.617], [8.655, 6.876, 19.96], [5.153, 7.988, 23.569], [5.15, 10.428, 23.624], [1.686, 1.547, 19.933], [3.399, 2.781, 21.617], [1.641, 5.552, 18.096], [3.401, 9.282, 23.199], [8.807, 9.409, 19.344], [6.898, 4.032, 23.201], [10.384, 2.842, 19.486], [6.805, 9.622, 17.865], [8.715, 4.121, 19.718], [3.401, 0.254, 21.81], [5.058, 1.621, 19.96], [8.649, 6.618, 22.099], [10.404, 8.033, 21.613], [1.547, 9.331, 19.741], [10.3, 4.122, 17.665], [10.401, 9.28, 23.2], [10.462, 1.283, 18.103], [3.402, 5.505, 21.812], [3.4, 6.543, 18.3], [6.603, 7.815, 13.984], [1.65, 6.618, 22.097], [8.578, 1.638, 19.884], [2.953, 3.879, 17.531], [1.007, 2.83, 15.687], [8.651, 7.987, 23.57], [8.65, 10.429, 23.628], [6.801, 2.999, 19.49], [1.564, 4.106, 19.616], [4.886, 6.168, 16.265], [10.402, 2.78, 21.619], [8.431, 0.536, 17.992], [10.408, 8.108, 19.449], [3.321, 2.956, 19.505], [3.811, 2.807, 14.93], [5.152, 1.369, 22.099], [3.402, 8.031, 21.615], [1.65, 5.178, 23.624], [5.15, 5.178, 23.626], [5.342, 5.726, 18.172], [1.651, 1.368, 22.101], [8.652, 2.737, 23.574], [7.045, 6.908, 17.978], [5.187, 9.364, 19.778], [8.647, 5.178, 23.628], [6.899, 5.504, 21.812], [2.372, 0.367, 16.013], [6.904, 8.033, 21.614], [1.65, 7.986, 23.568], [6.903, 0.256, 21.811], [1.652, 10.428, 23.627], [3.414, 8.127, 19.549], [10.4, 4.032, 23.203], [3.391, 9.449, 18.035], [5.28, 6.891, 19.921], [1.6, 6.829, 19.939], [8.653, 1.37, 22.102], [10.398, 5.504, 21.814], [0.412, 1.31, 12.962], [2.732, 2.417, 16.257], [4.957, 10.344, 16.059], [2.078, 6.006, 16.063], [3.378, 1.509, 17.983], [3.062, 2.939, 13.252], [2.203, 4.738, 11.1], [8.943, 7.65, 15.627], [6.681, 1.61, 18.042], [8.773, 9.772, 12.837], [6.791, 9.589, 15.845], [5.152, 6.532, 11.907], [6.907, 4.384, 17.983], [1.766, 5.465, 13.474], [9.674, 3.447, 15.873], [7.84, 6.387, 14.675], [10.37, 6.613, 18.04], [10.484, 9.969, 13.069], [8.746, 10.104, 16.202], [8.52, 5.093, 15.954]]}, "structure_after_r2SCAN": {"cell_angstrom": [10.5, 10.5, 29.0], "elements": "O O O O O O Si O O O O O Si Si O O Si O O Si O O Si Si O O O Si O Si Si O O O O O Si O O O Si O O Si Si Si O Si Si Si Si Si O O Si Si O O O O O Si O O Si O O O O O O O Hf O Hf Hf O Hf Hf Hf O Hf O O O O O O O Hf Hf O Hf Hf O O O O Hf O O O Hf O O O O Hf O O O O O Hf O O O Hf Hf Hf O Hf O O O Hf Hf O O O O O O O O O O Hf Hf O O O Hf O O Ta O O O Li Li O O O Li O O Li Ta Ta O Ta O O", "tags": "11011101000011110100001111110101011001101010001011111001111110011000000121112121222212212121211121221121211211122111211112222122112212222121112211111111111111111111", "positions_angstrom": [[7.805, 4.792, 10.834], [8.214, 1.632, 16.252], [5.738, 10.232, 6.484], [2.989, 7.772, 15.25], [3.443, 5.534, 13.84], [4.779, 2.006, 10.284], [6.43, 6.566, 7.712], [8.684, 5.848, 13.089], [1.25, 0.537, 7.597], [0.655, 1.933, 5.477], [3.642, 8.702, 6.922], [6.142, 5.999, 9.234], [4.752, 5.082, 13.02], [4.653, 6.077, 9.964], [10.06, 1.277, 9.25], [9.37, 3.145, 13.86], [0.728, 7.141, 8.113], [2.221, 1.856, 9.665], [9.621, 7.134, 5.567], [8.644, 1.46, 8.452], [10.139, 5.967, 7.871], [3.02, 0.403, 5.804], [3.136, 6.147, 15.397], [-0.084, 2.716, 12.671], [-0.064, 8.58, 17.279], [9.533, 2.915, 11.321], [0.531, 8.723, 11.753], [9.53, 8.552, 15.906], [0.461, 9.756, 5.372], [3.224, 9.383, 15.212], [0.999, 1.764, 8.634], [1.545, 6.233, 11.92], [2.16, 6.698, 7.461], [1.18, 7.496, 9.592], [6.9, 2.582, 11.798], [4.944, 6.432, 6.998], [1.363, 0.512, 5.981], [7.816, 2.539, 9.35], [9.686, 6.639, 10.783], [7.773, 0.113, 8.226], [3.615, 1.003, 9.774], [8.379, 9.39, 6.055], [6.136, 4.981, 13.833], [7.14, 9.61, 7.112], [4.124, 10.233, 6.862], [3.674, 7.267, 7.633], [4.495, 3.611, 12.381], [10.28, 2.947, 6.462], [0.682, 7.238, 11.094], [6.069, 7.666, 12.415], [4.177, 10.154, 12.357], [8.039, 3.19, 10.813], [1.274, 3.543, 12.62], [0.056, 8.493, 7.518], [9.87, 8.713, 6.065], [5.327, 2.321, 11.771], [5.272, 8.99, 12.082], [3.234, 9.752, 13.593], [7.313, 7.369, 11.456], [-0.033, 8.935, 14.642], [4.932, 1.053, 12.694], [9.252, 5.818, 6.514], [8.962, 2.128, 7.0], [3.731, 4.853, 10.11], [8.372, 6.143, 11.478], [9.746, 4.379, 5.871], [3.961, 7.389, 9.228], [6.796, 8.162, 7.776], [7.65, 5.815, 6.92], [4.055, 0.388, 8.355], [0.745, 3.134, 7.777], [3.388, -0.108, 10.952], [4.709, 6.004, 21.937], [4.537, 3.562, 19.355], [4.695, -0.377, 18.113], [8.196, 4.965, 18.158], [4.708, 2.12, 23.41], [6.556, 7.728, 19.315], [2.959, 3.416, 23.04], [1.252, -0.442, 18.114], [1.209, 2.121, 23.412], [6.46, 8.667, 23.038], [9.959, -0.363, 21.652], [6.459, 2.166, 21.456], [8.221, 6.291, 19.804], [4.711, 7.372, 23.408], [4.709, 9.812, 23.462], [1.265, 0.968, 19.781], [2.957, 2.165, 21.455], [1.233, 5.002, 17.935], [2.959, 8.666, 23.038], [8.392, 8.823, 19.184], [6.457, 3.416, 23.04], [9.962, 2.273, 19.339], [6.39, 9.061, 17.741], [8.291, 3.532, 19.561], [2.959, -0.362, 21.648], [4.631, 1.025, 19.803], [8.207, 6.002, 21.938], [9.962, 7.417, 21.451], [1.124, 8.757, 19.602], [9.896, 3.57, 17.538], [9.959, 8.664, 23.039], [10.034, 0.728, 17.961], [2.96, 4.889, 21.651], [2.973, 6.0, 18.138], [6.454, 7.517, 13.989], [1.208, 6.002, 21.936], [8.142, 1.05, 19.731], [2.566, 3.353, 17.384], [0.611, 2.257, 15.584], [8.209, 7.371, 23.409], [8.208, 9.813, 23.467], [6.374, 2.424, 19.337], [1.143, 3.535, 19.453], [4.494, 5.687, 16.133], [9.96, 2.164, 21.458], [7.998, -0.02, 17.852], [9.988, 7.538, 19.304], [2.898, 2.39, 19.358], [3.466, 2.312, 14.805], [4.71, 0.753, 21.937], [2.96, 7.416, 21.453], [1.209, 4.562, 23.463], [4.708, 4.562, 23.464], [4.915, 5.147, 18.017], [1.209, 0.752, 21.94], [8.21, 2.122, 23.413], [6.622, 6.341, 17.807], [4.757, 8.765, 19.631], [8.205, 4.562, 23.466], [6.458, 4.888, 21.65], [2.018, -0.141, 15.836], [6.462, 7.417, 21.452], [1.208, 7.371, 23.407], [6.461, -0.36, 21.65], [1.21, 9.812, 23.465], [2.985, 7.564, 19.397], [9.958, 3.416, 23.042], [2.967, 8.91, 17.9], [4.857, 6.288, 19.757], [1.171, 6.238, 19.775], [8.211, 0.754, 21.941], [9.957, 4.889, 21.652], [0.268, 1.126, 12.849], [2.36, 1.885, 16.097], [4.592, 9.827, 15.946], [1.717, 5.499, 15.849], [2.963, 0.971, 17.831], [2.848, 2.789, 13.162], [2.123, 4.656, 11.038], [8.757, 7.153, 15.553], [6.261, 1.057, 17.88], [8.463, 9.762, 12.712], [6.387, 9.066, 15.666], [5.048, 6.343, 11.843], [6.484, 3.819, 17.842], [1.42, 5.26, 13.45], [9.299, 2.928, 15.761], [7.638, 5.963, 14.598], [9.954, 6.06, 17.884], [10.174, 9.826, 12.988], [8.315, 9.575, 16.067], [8.164, 4.612, 15.865]]}, "run_times": ["melt and quench of 2 cells with the learned potential PET-MAD, 64 runs (164 atoms): 1,994 to 6,087 s each on 4 vCPUs (AMD EPYC, Intel Xeon).", "r²SCAN relaxation, 128 runs (164 atoms): 133 to 857 s each on 16 vCPUs (AMD EPYC, Intel Xeon).", "HSE06 single point, 4 runs (164 atoms): 592 to 781 s each on 16 vCPUs (AMD EPYC, Intel Xeon)."]}